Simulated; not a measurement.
{"material": "amorphous W₅₈B₃₇Ta₅", "nominal_atomic_percent": {"B": 37.0, "Ta": 5.0, "W": 58.0}, "how_its_cells_were_made": "The learned potential PET-MAD-S 1.6 cooled 6 melts of about 100 atoms (starting temperature 4500 K) at 120 K/ps, with its pressure corrected to DFT's, to 45% of their starting temperature, and then to 300 K in a few ps. VASP, in r²SCAN at one k-point, without spin, then relaxed each glass's atoms and volume at 0 K. So fast a quench leaves more disorder than a real glass has, and the composition may really crystallise or unmix.", "cell": "Number 3 of 6. One cell's values scatter about the glass's.", "atoms_in_the_cell": {"B": 37, "Ta": 5, "W": 58}, "structure": {"method": "A learned potential's quench, relaxed in r²SCAN by VASP.", "cubic_cell_side_angstrom": 10.792, "positions_angstrom": {"B": [[0.45, 1.19, 1.94], [5.43, 8.1, 0.22], [3.19, 8.97, 7.55], [9.04, 7.18, 4.15], [4.25, 3.97, 2.14], [0.15, 10.41, 1.22], [4.9, 9.8, 0.51], [3.24, 9.9, 1.04], [10.67, 9.91, 6.21], [6.35, 7.21, 1.66], [3.01, 7.39, 10.23], [5.4, 9.48, 3.57], [1.72, 5.55, 5.18], [5.52, 5.53, 8.96], [4.67, 1.97, 6.11], [2.37, 2.67, 6.72], [4.86, 9.7, 7.72], [0.7, 4.61, 9.57], [0.3, 9.15, 4.55], [1.8, 0.43, 9.13], [3.68, 9.7, 4.04], [9.43, 2.28, 0.1], [3.49, 6.15, 4.88], [9.97, 4.76, 1.92], [6.16, 4.58, 4.89], [5.1, 4.13, 9.87], [6.82, 5.52, 1.38], [7.52, 2.42, 2.55], [9.37, 6.72, 10.3], [6.92, 6.34, 8.04], [7.35, 10.75, 6.16], [8.45, 9.81, 3.19], [6.69, 1.22, 1.55], [0.71, 4.19, 2.58], [4.21, 2.28, 1.55], [10.54, 7.38, 0.6], [7.98, 2.0, 7.89]], "Ta": [[0.56, 6.95, 9.12], [10.72, 7.36, 6.05], [4.03, 8.14, 2.16], [6.94, 9.52, 1.44], [3.04, 5.38, 8.96]], "W": [[1.91, 7.58, 3.95], [8.79, 9.22, 5.3], [7.29, 0.63, 3.93], [8.57, 4.3, 0.24], [9.3, 4.13, 5.94], [6.52, 9.53, 9.47], [3.43, 9.72, 9.63], [0.9, 9.41, 8.19], [5.19, 5.73, 6.67], [7.76, 4.51, 3.26], [0.48, 3.23, 0.62], [5.23, 10.73, 5.43], [9.21, 5.41, 8.41], [8.75, 6.69, 1.79], [10.17, 8.75, 2.58], [6.04, 0.92, 7.89], [8.82, 7.94, 8.15], [4.56, 0.32, 2.43], [3.24, 3.63, 0.16], [5.28, 5.75, 3.35], [2.22, 2.43, 2.68], [0.03, 0.55, 4.28], [1.82, 2.64, 8.95], [1.65, 6.03, 0.68], [5.3, 2.68, 3.65], [2.32, 0.99, 0.44], [2.61, 5.21, 2.94], [1.86, 10.21, 2.8], [0.7, 1.15, 7.05], [10.48, 5.56, 3.96], [1.03, 3.29, 4.88], [6.16, 3.45, 0.96], [9.76, 2.74, 3.14], [9.02, 0.58, 1.71], [4.59, 8.04, 5.21], [2.88, 1.19, 4.88], [7.71, 1.19, 10.16], [0.94, 4.58, 7.21], [3.31, 0.61, 7.56], [9.4, 9.12, 10.52], [9.09, 1.52, 5.92], [2.12, 9.63, 5.69], [3.73, 3.93, 5.37], [7.01, 3.89, 8.65], [6.7, 2.93, 6.08], [6.65, 8.58, 6.82], [4.36, 3.19, 7.98], [7.0, 8.0, 3.73], [4.67, 5.91, 0.55], [7.18, 6.88, 10.24], [8.87, 10.63, 7.97], [5.05, 1.22, 10.45], [9.79, 2.89, 8.75], [2.52, 6.93, 6.81], [4.73, 7.59, 8.7], [10.65, 0.66, 10.05], [7.78, 6.18, 5.88], [1.42, 8.8, 0.35]]}}, "density": {"method": "The volume that VASP's r²SCAN gave after the learned potential's quench.", "known_error": "Against 31 measured amorphous metals it was 3% high on average, and its root-mean-square error in a change was 9%.", "g_per_cm3": 15.8}, "resistivity": {"method": "Calculated by the Kubo–Greenwood formula, in r²SCAN without spin, by our plane-wave PAW DFT code, at 500 eV on a shifted 3×3×3 mesh. The formula's delta function is broadened to a half-width of 0.1 eV at 1/e of its height. The conductivity is averaged over the axes. The structure is VASP's relaxed one, with no thermal motion, so the temperature enters only by the Fermi function. Spin–orbit coupling, localisation beyond the cell, and a real sample's impurities, voids and surfaces are left out.", "known_error": "It narrowly missed our bar on 93 measured amorphous metals with under 40% of Mn, Fe and Co. It was about 10% low on average, and the root-mean-square error of the logarithm was 26% (32% among films), against 53% for one constant. By a split made afterwards, the 71 that are based on transition metals give 21% against 28%, with 83% of clearly different pairs in the right order, where our bar is 85%. All ten that measure over 300 µΩ cm came out at 0.4 to 0.7 of that. Only one of the 93 held nitrogen, and none was a boride or phosphide of an early transition metal.", "cautions": ["Some of these results are doubtful; see the notes after them."], "at_300_k_microohm_cm": 143.0, "at_other_broadenings_microohm_cm": {"0.05 eV": 154.0, "0.2 eV": 148.0, "0.4 eV": 160.0}, "notes_on_the_results": {"cautions": ["In this cell, the program found no broadening at which the conductivity is level at 300 K.", "Among the checked alloys that were calculated at 100 to 200 µΩ cm, one constant did as well as this method (22%), so a small difference from another such alloy may not be real."]}}, "density_of_states": {"method": "Our sums over the same levels, in r²SCAN without spin, by our plane-wave PAW DFT code, each broadened by exp(−x²/s²) with s = 0.15 eV, and counting both spins.", "known_error": "It wasn't checked against measurements. A measured Sommerfeld coefficient is larger than the bare one, by the electrons' coupling to vibrations and spins.", "at_the_fermi_level_per_ev_and_atom": 0.42}, "run_times": ["r²SCAN ground state and Kubo–Greenwood sums in our DFT code (100 atoms): 161 s on 16 vCPUs (AMD EPYC)."]}